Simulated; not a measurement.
{"series": "A film of tetragonal (P4mm) PbTiO₃ (001), 17 cation planes thick, ending in TiO₂, at −2% strain, between two like electrodes", "what_changes": "both electrodes", "about": "These values are gathered from the members' own records, and the series may have further members that aren't given here. A pair of members is compared in the methods that have both. The methods disagree on it if two put it in opposite orders, each by more than any stated margin, and it's otherwise too close to tell if one is within that margin. Signs are counted likewise. A percentage is null where the mean size is within the margin. Agreement between methods doesn't show that they're right.", "quantities": [{"quantity": "the electron barrier at the top electrode, with the polarisation pointing towards it, with HSE06's band edges, in eV", "methods_and_checks": ["Each is a shorted, periodic stack at 0 K, relaxed in r²SCAN+rVV10 in VASP from one domain, with interfaces that the learned potential PET-MAD proposed. The other methods are single points on that structure. The electrodes are strained onto the film, by amounts and in cells that can differ between members. An alloy is one ordered arrangement. A stack with an electrode of pure Fe, Co or Ni has collinear spin, and any other has no spin, even if it's magnetic. A barrier is the distance from the Fermi level to the film's band edge, extrapolated to its outermost cations along the straight line of the electrostatic potential at its middle's atoms, whose slope is the field. In a polar (001) fluorite that line is fitted with a tail from each face, which falls to 31% a plane, so its field is the one that the middle would have without the faces' distortions. The values with HSE06's edges are r²SCAN+rVV10's, moved by HSE06's shift of the edge in the film's bulk, so for one bulk their changes are r²SCAN+rVV10's own. These ideal interfaces miss our marks against measured ones, which are rough, oxidised and full of defects. Our 52 barriers with HSE06's edges are a mean of 0.6 eV (28%) off, counting three that we couldn't calculate as wholly wrong, and their changes between electrodes 0.47 eV (94%), with 71% of signs right. In GaN the Fermi level always came out too near the valence band, by up to 1.2 eV. In our own tests, HSE06 in the whole stack differed from its edges alone by a mean of 0.15 eV, and by up to 0.7 (25%). An electrode twice as thick moved two stacks' barriers by up to 0.07 eV (3%), and Quantum ESPRESSO matched VASP's PBEsol barriers to a mean of 0.01 eV (under 1%). Faces of nearly the same energy can have very different barriers, and the search can miss a lower one. Between HfO₂, Hf₀.₅Zr₀.₅O₂ and ZrO₂ on one electrode, beyond the usual shift between those films, 30% of the barriers differed by over 0.25 eV (14% of their mean), and the worst by 2.5 eV, which can reverse the change on switching. So such a difference may come from the face that was found, and not from the film or electrode."], "members": [{"member": "Pt(001)", "note": "Its cell has 14 Å², with an electrode strained by up to 3%.", "HSE06's edges on r²SCAN+rVV10's line-up": 2.01}, {"member": "SrO-ended SrRuO₃(001)", "note": "Its cell has 14 Å², with an electrode strained by up to 3%. It has doubts on the k-mesh. "}]}, {"quantity": "the electron barrier at the top electrode, with the polarisation pointing towards it, in eV", "methods_and_checks": ["Each is a shorted, periodic stack at 0 K, relaxed in r²SCAN+rVV10 in VASP from one domain, with interfaces that the learned potential PET-MAD proposed. The other methods are single points on that structure. The electrodes are strained onto the film, by amounts and in cells that can differ between members. An alloy is one ordered arrangement. A stack with an electrode of pure Fe, Co or Ni has collinear spin, and any other has no spin, even if it's magnetic. A barrier is the distance from the Fermi level to the film's band edge, extrapolated to its outermost cations along the straight line of the electrostatic potential at its middle's atoms, whose slope is the field. In a polar (001) fluorite that line is fitted with a tail from each face, which falls to 31% a plane, so its field is the one that the middle would have without the faces' distortions. These ideal interfaces miss our marks against measured ones, which are rough, oxidised and full of defects. Our 52 barriers with HSE06's edges are a mean of 0.6 eV (28%) off, counting three that we couldn't calculate as wholly wrong, and their changes between electrodes 0.47 eV (94%), with 71% of signs right. In GaN the Fermi level always came out too near the valence band, by up to 1.2 eV. In our own tests, HSE06 in the whole stack differed from its edges alone by a mean of 0.15 eV, and by up to 0.7 (25%). An electrode twice as thick moved two stacks' barriers by up to 0.07 eV (3%), and Quantum ESPRESSO matched VASP's PBEsol barriers to a mean of 0.01 eV (under 1%). Faces of nearly the same energy can have very different barriers, and the search can miss a lower one. Between HfO₂, Hf₀.₅Zr₀.₅O₂ and ZrO₂ on one electrode, beyond the usual shift between those films, 30% of the barriers differed by over 0.25 eV (14% of their mean), and the worst by 2.5 eV, which can reverse the change on switching. So such a difference may come from the face that was found, and not from the film or electrode."], "members": [{"member": "Pt(001)", "note": "Its cell has 14 Å², with an electrode strained by up to 3%.", "r²SCAN+rVV10": 1.46, "PBEsol": 1.21, "LDA": 1.16, "RPBE": 1.26, "TASK": 1.66}, {"member": "SrO-ended SrRuO₃(001)", "note": "Its cell has 14 Å², with an electrode strained by up to 3%. It has doubts on the k-mesh. ", "r²SCAN+rVV10": -0.47, "PBEsol": -0.46, "LDA": -0.46, "RPBE": -0.46, "TASK": -0.47}], "agreement": {"margin": 0.05, "all methods": {"on_each_member's_sign": {"agree": 2, "disagree": 0}, "on_each_pair's_order": {"disagree": 0}}, "PBEsol against r²SCAN+rVV10": {"on_each_member's_sign": {"agree": 2, "disagree": 0}, "on_each_pair's_order": {"disagree": 0}, "mean_difference": -0.12, "mean_absolute_difference_as_percent_of_the_mean_size": 13.5, "mean_absolute_difference_in_changes_between_members_as_percent_of_their_mean_size": 13.5}, "LDA against r²SCAN+rVV10": {"on_each_member's_sign": {"agree": 2, "disagree": 0}, "on_each_pair's_order": {"disagree": 0}, "mean_absolute_difference_as_percent_of_the_mean_size": 16.1, "mean_absolute_difference_in_changes_between_members_as_percent_of_their_mean_size": 16.1}, "RPBE against r²SCAN+rVV10": {"on_each_member's_sign": {"agree": 2, "disagree": 0}, "on_each_pair's_order": {"disagree": 0}, "mean_difference": -0.095, "mean_absolute_difference_as_percent_of_the_mean_size": 10.9, "mean_absolute_difference_in_changes_between_members_as_percent_of_their_mean_size": 10.9}, "TASK against r²SCAN+rVV10": {"on_each_member's_sign": {"agree": 2, "disagree": 0}, "on_each_pair's_order": {"disagree": 0}, "mean_difference": 0.1, "mean_absolute_difference_as_percent_of_the_mean_size": 10.4, "mean_absolute_difference_in_changes_between_members_as_percent_of_their_mean_size": 10.4}}}, {"quantity": "the electron barrier at the top electrode, with the polarisation pointing away from it, with HSE06's band edges, in eV", "methods_and_checks": ["Each is a shorted, periodic stack at 0 K, relaxed in r²SCAN+rVV10 in VASP from one domain, with interfaces that the learned potential PET-MAD proposed. The other methods are single points on that structure. The electrodes are strained onto the film, by amounts and in cells that can differ between members. An alloy is one ordered arrangement. A stack with an electrode of pure Fe, Co or Ni has collinear spin, and any other has no spin, even if it's magnetic. A barrier is the distance from the Fermi level to the film's band edge, extrapolated to its outermost cations along the straight line of the electrostatic potential at its middle's atoms, whose slope is the field. In a polar (001) fluorite that line is fitted with a tail from each face, which falls to 31% a plane, so its field is the one that the middle would have without the faces' distortions. The values with HSE06's edges are r²SCAN+rVV10's, moved by HSE06's shift of the edge in the film's bulk, so for one bulk their changes are r²SCAN+rVV10's own. These ideal interfaces miss our marks against measured ones, which are rough, oxidised and full of defects. Our 52 barriers with HSE06's edges are a mean of 0.6 eV (28%) off, counting three that we couldn't calculate as wholly wrong, and their changes between electrodes 0.47 eV (94%), with 71% of signs right. In GaN the Fermi level always came out too near the valence band, by up to 1.2 eV. In our own tests, HSE06 in the whole stack differed from its edges alone by a mean of 0.15 eV, and by up to 0.7 (25%). An electrode twice as thick moved two stacks' barriers by up to 0.07 eV (3%), and Quantum ESPRESSO matched VASP's PBEsol barriers to a mean of 0.01 eV (under 1%). Faces of nearly the same energy can have very different barriers, and the search can miss a lower one. Between HfO₂, Hf₀.₅Zr₀.₅O₂ and ZrO₂ on one electrode, beyond the usual shift between those films, 30% of the barriers differed by over 0.25 eV (14% of their mean), and the worst by 2.5 eV, which can reverse the change on switching. So such a difference may come from the face that was found, and not from the film or electrode."], "members": [{"member": "Pt(001)", "note": "Its cell has 14 Å², with an electrode strained by up to 3%.", "HSE06's edges on r²SCAN+rVV10's line-up": 1.79}, {"member": "SrO-ended SrRuO₃(001)", "note": "Its cell has 14 Å², with an electrode strained by up to 3%. It has doubts on the k-mesh. ", "HSE06's edges on r²SCAN+rVV10's line-up": 2.39}]}, {"quantity": "the electron barrier at the top electrode, with the polarisation pointing away from it, in eV", "methods_and_checks": ["Each is a shorted, periodic stack at 0 K, relaxed in r²SCAN+rVV10 in VASP from one domain, with interfaces that the learned potential PET-MAD proposed. The other methods are single points on that structure. The electrodes are strained onto the film, by amounts and in cells that can differ between members. An alloy is one ordered arrangement. A stack with an electrode of pure Fe, Co or Ni has collinear spin, and any other has no spin, even if it's magnetic. A barrier is the distance from the Fermi level to the film's band edge, extrapolated to its outermost cations along the straight line of the electrostatic potential at its middle's atoms, whose slope is the field. In a polar (001) fluorite that line is fitted with a tail from each face, which falls to 31% a plane, so its field is the one that the middle would have without the faces' distortions. These ideal interfaces miss our marks against measured ones, which are rough, oxidised and full of defects. Our 52 barriers with HSE06's edges are a mean of 0.6 eV (28%) off, counting three that we couldn't calculate as wholly wrong, and their changes between electrodes 0.47 eV (94%), with 71% of signs right. In GaN the Fermi level always came out too near the valence band, by up to 1.2 eV. In our own tests, HSE06 in the whole stack differed from its edges alone by a mean of 0.15 eV, and by up to 0.7 (25%). An electrode twice as thick moved two stacks' barriers by up to 0.07 eV (3%), and Quantum ESPRESSO matched VASP's PBEsol barriers to a mean of 0.01 eV (under 1%). Faces of nearly the same energy can have very different barriers, and the search can miss a lower one. Between HfO₂, Hf₀.₅Zr₀.₅O₂ and ZrO₂ on one electrode, beyond the usual shift between those films, 30% of the barriers differed by over 0.25 eV (14% of their mean), and the worst by 2.5 eV, which can reverse the change on switching. So such a difference may come from the face that was found, and not from the film or electrode."], "members": [{"member": "Pt(001)", "note": "Its cell has 14 Å², with an electrode strained by up to 3%.", "r²SCAN+rVV10": 1.24, "PBEsol": 0.98, "LDA": 0.92, "RPBE": 1.04, "TASK": 1.5}, {"member": "SrO-ended SrRuO₃(001)", "note": "Its cell has 14 Å², with an electrode strained by up to 3%. It has doubts on the k-mesh. ", "PBEsol": 1.44, "LDA": 1.38, "RPBE": 1.52, "TASK": 2.13}]}, {"quantity": "the upward polarisation in the film's middle, as a share of the bulk's at the same strain, after relaxing from the upward state", "methods_and_checks": ["Each is a shorted, periodic stack at 0 K, relaxed in r²SCAN+rVV10 in VASP from one domain, with interfaces that the learned potential PET-MAD proposed. The other methods are single points on that structure. The electrodes are strained onto the film, by amounts and in cells that can differ between members. An alloy is one ordered arrangement. A stack with an electrode of pure Fe, Co or Ni has collinear spin, and any other has no spin, even if it's magnetic. The barriers' changes on switching also miss our mark. Eight are a mean of 0.7 eV (130%) from measured ones, which is worse than guessing no change. SrRuO₃'s screening length on BaTiO₃ is 2.1 and 3.4 times two measured ones. An electrode twice as thick moved two stacks' changes by 0.05 eV (14 and 10%). Faces of nearly the same energy can have very different barriers, and the search can miss a lower one. Between HfO₂, Hf₀.₅Zr₀.₅O₂ and ZrO₂ on one electrode, beyond the usual shift between those films, 30% of the barriers differed by over 0.25 eV (14% of their mean), and the worst by 2.5 eV, which can reverse the change on switching. So such a difference may come from the face that was found, and not from the film or electrode."], "members": [{"member": "Pt(001)", "note": "Its cell has 14 Å², with an electrode strained by up to 3%.", "r²SCAN+rVV10": 1.02}, {"member": "SrO-ended SrRuO₃(001)", "note": "Its cell has 14 Å², with an electrode strained by up to 3%. It has doubts on the k-mesh. ", "r²SCAN+rVV10": 0.67}]}, {"quantity": "the top electrode's electron barrier with the polarisation pointing away from it, less that with it pointing towards it, in eV", "methods_and_checks": ["Each is a shorted, periodic stack at 0 K, relaxed in r²SCAN+rVV10 in VASP from one domain, with interfaces that the learned potential PET-MAD proposed. The other methods are single points on that structure. The electrodes are strained onto the film, by amounts and in cells that can differ between members. An alloy is one ordered arrangement. A stack with an electrode of pure Fe, Co or Ni has collinear spin, and any other has no spin, even if it's magnetic. A barrier is the distance from the Fermi level to the film's band edge, extrapolated to its outermost cations along the straight line of the electrostatic potential at its middle's atoms, whose slope is the field. In a polar (001) fluorite that line is fitted with a tail from each face, which falls to 31% a plane, so its field is the one that the middle would have without the faces' distortions. A cubic electrode on a perovskite starts from one registry in both polarities, and otherwise each polarity has its own lowest interfaces. A change in their bonding can outweigh the imperfect screening, and reverse the sign. The barriers' changes on switching also miss our mark. Eight are a mean of 0.7 eV (130%) from measured ones, which is worse than guessing no change. SrRuO₃'s screening length on BaTiO₃ is 2.1 and 3.4 times two measured ones. An electrode twice as thick moved two stacks' changes by 0.05 eV (14 and 10%). Faces of nearly the same energy can have very different barriers, and the search can miss a lower one. Between HfO₂, Hf₀.₅Zr₀.₅O₂ and ZrO₂ on one electrode, beyond the usual shift between those films, 30% of the barriers differed by over 0.25 eV (14% of their mean), and the worst by 2.5 eV, which can reverse the change on switching. So such a difference may come from the face that was found, and not from the film or electrode."], "members": [{"member": "Pt(001)", "note": "Its cell has 14 Å², with an electrode strained by up to 3%.", "r²SCAN+rVV10": -0.22, "PBEsol": -0.24, "LDA": -0.24, "RPBE": -0.22, "TASK": -0.16}, {"member": "SrO-ended SrRuO₃(001)", "note": "Its cell has 14 Å², with an electrode strained by up to 3%. It has doubts on the k-mesh. "}]}, {"quantity": "the top electrode's effective screening length, in Å", "methods_and_checks": ["Each is a shorted, periodic stack at 0 K, relaxed in r²SCAN+rVV10 in VASP from one domain, with interfaces that the learned potential PET-MAD proposed. The other methods are single points on that structure. The electrodes are strained onto the film, by amounts and in cells that can differ between members. An alloy is one ordered arrangement. A stack with an electrode of pure Fe, Co or Ni has collinear spin, and any other has no spin, even if it's magnetic. A barrier is the distance from the Fermi level to the film's band edge, extrapolated to its outermost cations along the straight line of the electrostatic potential at its middle's atoms, whose slope is the field. In a polar (001) fluorite that line is fitted with a tail from each face, which falls to 31% a plane, so its field is the one that the middle would have without the faces' distortions. The effective screening length is ε₀ times the barrier's change on switching, over the displacement field's. A cubic electrode on a perovskite starts from one registry in both polarities, and otherwise each polarity has its own lowest interfaces. A change in their bonding can outweigh the imperfect screening, and reverse the sign. The barriers' changes on switching also miss our mark. Eight are a mean of 0.7 eV (130%) from measured ones, which is worse than guessing no change. SrRuO₃'s screening length on BaTiO₃ is 2.1 and 3.4 times two measured ones. An electrode twice as thick moved two stacks' changes by 0.05 eV (14 and 10%). Faces of nearly the same energy can have very different barriers, and the search can miss a lower one. Between HfO₂, Hf₀.₅Zr₀.₅O₂ and ZrO₂ on one electrode, beyond the usual shift between those films, 30% of the barriers differed by over 0.25 eV (14% of their mean), and the worst by 2.5 eV, which can reverse the change on switching. So such a difference may come from the face that was found, and not from the film or electrode."], "members": [{"member": "Pt(001)", "note": "Its cell has 14 Å², with an electrode strained by up to 3%.", "r²SCAN+rVV10": -0.009}, {"member": "SrO-ended SrRuO₃(001)", "note": "Its cell has 14 Å², with an electrode strained by up to 3%. It has doubts on the k-mesh. "}]}, {"quantity": "the field along the polarisation, in MV/cm", "methods_and_checks": ["Each is a shorted, periodic stack at 0 K, relaxed in r²SCAN+rVV10 in VASP from one domain, with interfaces that the learned potential PET-MAD proposed. The other methods are single points on that structure. The electrodes are strained onto the film, by amounts and in cells that can differ between members. An alloy is one ordered arrangement. A stack with an electrode of pure Fe, Co or Ni has collinear spin, and any other has no spin, even if it's magnetic. A barrier is the distance from the Fermi level to the film's band edge, extrapolated to its outermost cations along the straight line of the electrostatic potential at its middle's atoms, whose slope is the field. In a polar (001) fluorite that line is fitted with a tail from each face, which falls to 31% a plane, so its field is the one that the middle would have without the faces' distortions. A cubic electrode on a perovskite starts from one registry in both polarities, and otherwise each polarity has its own lowest interfaces. A change in their bonding can outweigh the imperfect screening, and reverse the sign. The barriers' changes on switching also miss our mark. Eight are a mean of 0.7 eV (130%) from measured ones, which is worse than guessing no change. SrRuO₃'s screening length on BaTiO₃ is 2.1 and 3.4 times two measured ones. An electrode twice as thick moved two stacks' changes by 0.05 eV (14 and 10%). Faces of nearly the same energy can have very different barriers, and the search can miss a lower one. Between HfO₂, Hf₀.₅Zr₀.₅O₂ and ZrO₂ on one electrode, beyond the usual shift between those films, 30% of the barriers differed by over 0.25 eV (14% of their mean), and the worst by 2.5 eV, which can reverse the change on switching. So such a difference may come from the face that was found, and not from the film or electrode."], "members": [{"member": "Pt(001)", "note": "Its cell has 14 Å², with an electrode strained by up to 3%.", "r²SCAN+rVV10": 0.61, "PBEsol": 0.67, "LDA": 0.67, "RPBE": 0.62, "TASK": 0.45}, {"member": "SrO-ended SrRuO₃(001)", "note": "Its cell has 14 Å², with an electrode strained by up to 3%. It has doubts on the k-mesh. "}]}]}